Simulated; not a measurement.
{"formula": "C12H6N4O2Zn", "space_group": "Pc", "property": "electronic permittivity and Born charges", "method": {"name": "HSE06 perturbation theory, with the ions held, on the structure from r²SCAN+rVV10", "program": "dft", "known_error": "In our tests of HSE06 on 19 crystals without moments, the electronic permittivity was typically 2% from the measured one, and at worst 35% too low, but no tested crystal was molecular or hydrogen-bonded."}, "notes": ["The indices and the reflectance, at normal incidence, hold well below the gap and above the vibrations, and the polarisability is by Clausius and Mossotti's relation. A single permittivity is a mean over directions, and the single index and the reflectance follow from the mean electronic permittivity. The principal indices are listed lowest first, and the birefringence is their spread.", "Tensors have x along a and y in the plane of a and b, and a Born tensor is that of the atom at its site's listed position, with a row for each direction of the field. An element's sites are numbered in the structure's order.", "The structure's stability wasn't tested in HSE06.", "The remaining notes are on the crystal's structure and ground state.", "The gap in r²SCAN+rVV10 is typically 20 to 30% too narrow, by our tests."], "values": {"electronic_permittivity": 3.2, "refractive_index": 1.79, "principal_refractive_indices": [1.487, 1.811, 2.028], "birefringence": 0.54, "reflectance_below_the_gap": 0.08, "electronic_polarisability_Å3_per_formula_unit": 26.2, "electronic_permittivity_tensor": [[2.81, 0, -0.53], [0, 4.11, 0], [-0.53, 0, 2.68]], "born_charges_e": [{"site": "Zn", "mean": 2.37, "tensor": [[2.25, -0.34, -0.15], [0.26, 2.54, -0.45], [-0.13, 0.2, 2.31]]}, {"site": "C1", "mean": 0.88, "tensor": [[0.47, 0.38, -0.22], [0.52, 1.51, -0.26], [-0.24, -0.11, 0.66]]}, {"site": "C2", "mean": -0.08, "tensor": [[0, -0.08, 0.01], [0.03, -0.12, -0.08], [-0.08, 0.05, -0.11]]}, {"site": "C3", "mean": -0.12, "tensor": [[-0.01, -0.05, -0.12], [0.12, -0.33, -0.09], [-0.17, 0.04, -0.03]]}, {"site": "C4", "mean": -0.04, "tensor": [[0.1, -0.07, -0.13], [-0.07, -0.28, 0.15], [-0.12, 0.05, 0.05]]}, {"site": "C5", "mean": 0.03, "tensor": [[-0.11, -0.07, 0.08], [0.02, 0.29, 0], [0.11, 0.08, -0.08]]}, {"site": "C6", "mean": 0.01, "tensor": [[0.03, 0.17, -0.02], [-0.2, 0.08, 0.05], [-0.07, -0.12, -0.09]]}, {"site": "C7", "mean": -0.11, "tensor": [[-0.17, -0.18, -0.08], [-0.03, -0.07, -0.12], [-0.02, 0.15, -0.1]]}, {"site": "C8", "mean": -0.05, "tensor": [[-0.15, 0.12, 0.13], [0.02, 0.12, -0.01], [0.12, -0.11, -0.11]]}, {"site": "C9", "mean": -0.41, "tensor": [[-0.2, 0.26, 0], [0.34, -1.03, -0.35], [0, -0.28, -0.02]]}, {"site": "C10", "mean": -0.09, "tensor": [[0, 0.08, -0.07], [-0.05, -0.18, 0.04], [-0.1, -0.1, -0.09]]}, {"site": "C11", "mean": 0.06, "tensor": [[0.01, 0.19, -0.09], [-0.07, 0.18, -0.07], [-0.08, -0.17, 0]]}, {"site": "C12", "mean": 2.35, "tensor": [[2.87, 0.41, -0.68], [-0.26, 3.37, 0.78], [-0.54, 0.63, 0.8]]}, {"site": "O1", "mean": -1.76, "tensor": [[-1.81, -0.85, -0.04], [-0.71, -2.66, -0.06], [-0.07, -0.29, -0.82]]}, {"site": "O2", "mean": -1.69, "tensor": [[-2.68, 0.43, 0.63], [0.44, -1.44, -0.34], [0.51, -0.21, -0.94]]}, {"site": "N1", "mean": -0.27, "tensor": [[-0.35, 0.1, 0.08], [0.04, -0.1, 0.05], [0.28, -0.36, -0.38]]}, {"site": "N2", "mean": -0.29, "tensor": [[-0.11, -0.01, -0.08], [0.14, -0.7, -0.21], [-0.24, 0.26, -0.05]]}, {"site": "N3", "mean": -0.74, "tensor": [[-0.38, 0, 0.26], [-0.11, -0.92, 0], [0.05, -0.42, -0.92]]}, {"site": "N4", "mean": -0.73, "tensor": [[-0.45, 0.19, 0.14], [0, -0.83, 0.52], [0.34, 0.03, -0.91]]}, {"site": "H1", "mean": 0.06, "tensor": [[0.05, 0.01, 0.12], [-0.02, 0.06, 0.01], [0.15, 0, 0.08]]}, {"site": "H2", "mean": 0.12, "tensor": [[0.14, -0.03, 0.03], [0.03, 0.08, 0.03], [0.03, 0.03, 0.15]]}, {"site": "H3", "mean": 0.13, "tensor": [[0.16, 0.02, 0.05], [0.04, 0.06, 0.02], [0.06, -0.04, 0.15]]}, {"site": "H4", "mean": 0.16, "tensor": [[0.13, -0.12, 0.03], [-0.07, 0.18, 0.09], [0.03, 0.11, 0.15]]}, {"site": "H5", "mean": 0.09, "tensor": [[0.07, 0.04, 0.11], [-0.01, 0.09, -0.01], [0.12, -0.03, 0.09]]}, {"site": "H6", "mean": 0.13, "tensor": [[0.12, 0, 0.01], [-0.04, 0.08, 0.04], [0.05, -0.01, 0.2]]}]}, "structure": {"cell": {"a": 4.766, "b": 10.628, "c": 10.413, "beta": 100.11}, "sites": [["Zn", "2a", -0.0048, 0.1453, -0.0009], ["C", "2a", 0.0223, 0.041, 0.7297], ["C", "2a", 0.0879, 0.7317, 0.2223], ["C", "2a", 0.1439, 0.5015, 0.2208], ["C", "2a", 0.1538, 0.1503, 0.6805], ["C", "2a", 0.2046, 0.3774, 0.6764], ["C", "2a", 0.2509, 0.3965, 0.1707], ["C", "2a", 0.3404, 0.1382, 0.5892], ["C", "2a", 0.3864, 0.6348, 0.0817], ["C", "2a", 0.4247, 0.4079, 0.0743], ["C", "2a", 0.4509, 0.2434, 0.5403], ["C", "2a", 0.4966, 0.475, 0.5332], ["C", "2a", 0.5352, 0.2932, 0.0195], ["O", "2a", 0.398, 0.1908, 0.0115], ["O", "2a", 0.7757, 0.301, 0.9837], ["N", "2a", 0.8126, 0.0776, 0.3524], ["N", "2a", 0.83, 0.1407, 0.2488], ["N", "2a", 0.9311, 0.0364, 0.8442], ["N", "2a", 0.9605, 0.0691, 0.1692], ["H", "2a", 0.0107, 0.4934, 0.2949], ["H", "2a", 0.2059, 0.3041, 0.2061], ["H", "2a", 0.3986, 0.0457, 0.5583], ["H", "2a", 0.5924, 0.233, 0.4701], ["H", "2a", 0.6355, 0.4672, 0.4616], ["H", "2a", 0.9368, 0.2796, 0.788]], "relaxed_in": "r²SCAN+rVV10", "starting_structure": "a measured one from the Crystallography Open Database"}, "ground_state": {"method": "r²SCAN+rVV10", "program": "dft", "energy_above_hull_meV_per_atom": 232, "magnetic_order": "none"}, "run_times": {"this_property": ["HSE06 single point (50 atoms, 12 k-points): 24 s on 16 vCPUs (AMD EPYC).", "HSE06 DFPT permittivity and Born charges with their ground state (50 atoms, 12 k-points, further k-points of its own for the field's response): 2.9 min on 32 vCPUs (Intel Xeon).", "Together these used 99 vCPU-minutes."]}}